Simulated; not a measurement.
{"formula": "Sr2MnTe2F2", "space_group": "P-4m2", "property": "magnetic ground state among collinear orders", "method": {"name": "r²SCAN", "program": "dft", "known_error": "On insulators without a U in our tests, it told rightly whether a magnet has a net moment or is an antiferromagnet in 124 of 135, missed measured ordered moments by 0.4 μB on average, and gave an order to 9 of 22 that really have none. Its competing phases and elements may have used any of our builds. Put on one zero, their energies agreed within 0.13 meV per atom in nine of ten, but about one magnetic run in fifty ended in another state."}, "notes": ["The moments are spins alone, and a site's is that within a sphere whose radius is about 0.4 of its atom's shortest bond.", "The values with spin–orbit coupling rest on a further run, with no atom moved and the spins started along c. All the others leave it out."], "caution": "Some of these results are doubtful; see the notes after them.", "values": {"magnetic_order": "antiferromagnetic", "kind_of_order_is_decided_in_this_method": true, "net_moment_μB_per_formula_unit": 0.0, "site_moments_μB": {"Mn": [4.31, -4.31]}, "with_spin_orbit": {"sizes_of_spin_moments_μB": {"Mn": 4.3}}, "without_it_on_the_same_k_points": {"sizes_of_spin_moments_μB": {"Mn": 4.31}}, "list_of_orders": [{"order": "the ground state's order (spins opposed in all of the Mn–Mn pairs at 4.26 Å and none at 9.56 Å)", "energy_meV_per_magnetic_atom": -86}, {"order": "spins opposed in all of the Mn–Mn pairs at 4.26 Å and all at 9.56 Å", "energy_meV_per_magnetic_atom": -85}, {"order": "spins opposed in half of the Mn–Mn pairs at 4.26 Å and none at 9.56 Å", "energy_meV_per_magnetic_atom": -44}, {"order": "spins opposed in half of the Mn–Mn pairs at 4.26 Å and all at 9.56 Å", "energy_meV_per_magnetic_atom": -43}, {"order": "parallel spins", "energy_meV_per_magnetic_atom": 0}]}, "structure": {"cell": {"a": 4.254, "c": 9.516}, "sites": [["Sr", "2g", 0, 0.5, 0.3603], ["Mn", "1a", 0, 0, 0], ["Te", "2g", 0, 0.5, 0.8216], ["F", "1c", 0.5, 0.5, 0.5], ["F", "1d", 0, 0, 0.5]], "relaxed_in": "r²SCAN", "starting_structure": "a calculated one from the Open Quantum Materials Database"}, "ground_state": {"method": "r²SCAN", "program": "dft", "energy_above_hull_meV_per_atom": 5}, "notes_on_the_results": {"notes": ["By their coarse meshes of k-points, the list's energies can be several meV off.", "Spins are opposed in all of the Mn–Mn pairs at 4.25 Å and in none at 6.02 Å. The spins form alternating (110) layers, 3.0 Å apart.", "This is the lowest state found from six collinear starts. The list's distances and energies, per Mn, are from rougher runs with fewer k-points, on the structure relaxed from parallel spins. With the two compared states relaxed and with the full k-points, this state lies 89 meV per Mn below parallel spins. The list leaves out further states, from −0.1 up.", "Without a U, the gap in r²SCAN of a compound with moments on an open d shell can be several times too narrow."]}}